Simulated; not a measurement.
{"formula": "SnO2", "space_group": "P4_2/mnm", "property": "point defect", "of": {"defect": "interstitial Sn"}, "method": {"name": "r²SCAN supercell at one k-point, searched from several starting structures in PBEsol, relaxed in VASP, given its energies by single points in our DFT code, corrected for its size, and set against HSE06's band edges, with VASP's changes of energy in a larger supercell of 144 atoms", "program": "VASP 6.6.1 for the supercells' structures, with our DFT code for their energies, our DFT code for the band edges and the permittivity, and pydefect 0.10.1 for the correction", "known_error": "This sort of defect wasn't checked systematically, but donors' levels deeper than 0.1 eV were 0.4 eV from measured ones on average, and anion vacancies' 0.6 eV; formation energies were 0.5 eV off for Schottky and Frenkel pairs, nearly all in halides, and a like calculation of neutral oxygen vacancies was 0.8 eV off; those tests had no larger supercell. All those tests but the oxygen vacancies' had VASP's energies for the supercells, and not our DFT code's. The cells weren't relaxed again in our DFT code, which would usually change the energies only slightly."}, "notes": ["Charges from +4 to 0 were calculated, in a supercell of 72 atoms whose images lie 9.5 Å apart. There, at one mean-value k-point, away from Γ, VASP relaxed 22 defect structures with PBEsol, and then, with r²SCAN, the best at each charge that the defect held. A relaxation stops, often at its first step in the second functional, once it is predicted to gain under 4 meV more in the first or 8 meV in the second, and that gain is counted. One that runs out of steps may have up to 50 meV left. The size correction (after Kumagai and Oba) uses a static permittivity of 9.6 to 11.9 by axis.", "The remaining notes are on the crystal's structure and ground state.", "The gap of an oxide of Zn, Cd, In or tetravalent Sn in r²SCAN is often half the real one."], "caution": "Some of these results are doubtful; see the notes after them.", "structure": {"cell": {"a": 4.76, "c": 3.201}, "sites": [["Sn", "2a", 0, 0, 0], ["O", "4f", 0.3059, 0.3059, 0]], "relaxed_in": "r²SCAN", "starting_structure": "a measured one from the Crystallography Open Database"}, "values": {"host_band_gap_eV": 2.84, "stable_charges": [4, 3, 2, 1, 0], "further_charges_may_be_stable": true, "transition_levels": [{"charges": "+4/+3", "above_valence_band_eV": 2.48, "below_conduction_band_eV": 0.36}, {"charges": "+3/+2", "above_valence_band_eV": 2.71, "below_conduction_band_eV": 0.12}, {"charges": "+2/+1", "above_valence_band_eV": 2.74, "below_conduction_band_eV": 0.1, "kind": "shallow donor"}, {"charges": "+1/0", "above_valence_band_eV": 2.81, "below_conduction_band_eV": 0.02, "kind": "shallow donor"}], "formation_energy_with_fermi_level_at_valence_band_top_eV": {"+4": -5.16, "+3": -2.67, "+2": 0.04, "+1": 2.78, "0": 5.59}, "formation_energy_with_fermi_level_in_mid_gap_eV": 0.52, "growth_for_these_energies": {"favours_the_defect": "most", "chemical_potentials_from_elements_at_0_K_eV": {"Sn": 0.0}, "in_equilibrium_with": ["elemental Sn"]}, "opposite_growth": {"chemical_potentials_from_elements_at_0_K_eV": {"Sn": -3.41}, "in_equilibrium_with": ["O₂ gas at 1000 K and 1 bar"], "adds_to_formation_energy_eV": 3.41}, "unpaired_electrons": {"+4": 0, "+3": 1, "+2": 0}}, "ground_state": {"method": "r²SCAN", "program": "our DFT code", "energy_above_hull_meV_per_atom": 0, "magnetic_order": "none"}, "notes_on_the_results": {"notes": ["Aligned by the mean electrostatic potential, HSE06's valence-band top lies 0.90 eV below r²SCAN's, and its conduction-band bottom 0.15 eV above r²SCAN's, whose gap is 1.80 eV with the supercell's settings. These values leave out spin–orbit coupling, which hardly changes the ground state's gap. Unless it is said below, a deep level stays put while those edges move, so its depth changes by that edge's shift.", "The formation energies and levels are from single points in our DFT code with r²SCAN, at the same k-point, on the structures that VASP relaxed: the perfect cell's and the defect's at charges of +4, +3 and +2. The elements' energies are our DFT code's too, as the chemical potentials are. The structures, the spins, the orbitals that decide which states count, the band masses, the changes in the larger supercell and the relaxation that follows a capture are VASP's. So are r²SCAN's own gap and band edges above. Any other structure's energy is VASP's, plus the two codes' difference at the nearest of those charges.", "With r²SCAN, VASP also relaxed the states that are stable or nearly so in a larger supercell, of 144 atoms whose images lie 13.5 Å apart, and corrected them likewise. That changed their energies by −0.07 eV at +4, −0.07 eV at +3 and −0.10 eV at +2. The results include those changes, while the structures, the relaxation that follows a capture and any other state's energy are the first cell's. Counting from the valence-band top, the first cell alone gave (+4/+3) at 2.49 eV; (+3/+1) at 2.74 eV; (+1/0) shallow, about 0.025 eV from the conduction-band bottom by a hydrogen-like model.", "The level (+2/+1) is shallow: no deeper state of its electron was found by a search that began in PBEsol, and a hydrogen-like model with a calculated band mass of 0.22 free-electron masses binds it by roughly 0.099 eV. The level (+1/0) is shallow: no deeper state of its electron was found by a search that began in PBEsol, and a hydrogen-like model with a calculated band mass of 0.22 free-electron masses binds it by roughly 0.025 eV. At a charge of +3 and +2 the electron has a wide orbital made of the band's own states, so that electron's energy is counted from the conduction-band bottom, and moves with it from r²SCAN to HSE06.", "At a charge of +2, it has 6 O at 1.98 to 2.11 Å. At a charge of +3, with one unpaired electron, it has 6 O at 1.98 to 2.11 Å. At a charge of +4, it has 6 O at 1.97 to 2.10 Å.", "The following capture's numbers are only for information, and aren't settled, since a carrier has a wide orbital, which so small a cell confines. At a charge of +3 the defect can capture a hole from the valence-band top, which frees 2.48 eV. The atoms then move, by 0.3 amu^½ Å in mass-weighted distance, and give 0.31 eV to phonons, so the emission peaks at 2.17 eV. Of that relaxation, 0.28 eV is the correction for the cell's size, mostly for the ions' polarisation beyond it. The motion and its forces are only those within the cell. They relax too little within the cell for the phonons' energy to be told from noise, but by a classical estimate the band is 0.30 eV wide at half its height at 300 K. As it came, that energy is 78 meV, for a Huang–Rhys factor of 4.0, which is only for information. The two states' parabolas cross 3.8 eV up, which is the classical barrier to capture without light. Any error in HSE06's gap passes into these energies.", "No run was made at a negative charge, since the search stops where PBEsol shows no level of the defect's own for more electrons, so such a state isn't ruled out.", "These further numbers aren't settled. States at a charge of +1 and 0 aren't counted, since some of the charge is in a band. If they are counted, then by r²SCAN's own states, at +4, +3, +2, +1 and 0, (+2/+1) lies 0.49 eV inside the conduction band, and (+1/0) lies 1.03 eV inside the conduction band. A carrier in a wide orbital is counted from its band edge there, and moves with it from r²SCAN to HSE06. The energy of so spread an electron depends on the cell. At its one k-point, the perfect crystal's lowest empty level lies 0.97 eV above the conduction-band bottom.", "O₂ is taken as no richer than at 1000 K and 1 bar, and all else is at 0 K. With the Fermi level less than 1.29 eV above the valence-band top its energy is below zero, so it would form until it had pushed the Fermi level back.", "The size correction reaches 4.2 eV in the first supercell, so the energy at a charge of +4, +3 and +2 is less sure. The charge +3 is stable by only 0.12 eV, which is within this method's error, so it may not be stable at all. Each charge's spin was chosen in PBEsol, at a k-point that splits degenerate levels, so a higher one may be the true one. Only the nearest neighbours are listed, so longer bonds may be left out. HSE06 often makes so wide a gap too narrow, by a few tenths of an eV or, in the widest, by over 2 eV, so levels may lie further from one edge or both than is given, and one just inside the true gap may be missed. The edges' error also passes into the formation energies of charged states, and of those with a shallow or localised carrier."]}, "run_times": {"this_property": ["Our DFT code, r²SCAN single point, 5 runs: from 2 s (6 atoms, 175 k-points) to 1.7 min (73 atoms, 1 k-point, spin-polarised, charged cell) on 4 vCPUs, summing to 3.9 min.", "Our DFT code, HSE06 single point (6 atoms, 175 k-points): 9 s on 16 vCPUs (AMD EPYC).", "Our DFT code, r²SCAN single point with band energies (6 atoms, 250 k-points, bands at 4 k-points): 5 s on 4 vCPUs (AMD EPYC).", "Our DFT code, r²SCAN DFPT Γ-point phonons, permittivity and Born charges with their ground state (6 atoms, 192 k-points, further k-points of its own for the field's response): 4 s on one H100 GPU.", "pydefect, finite-size charge corrections, 25 runs: 2 to 3 s each on 4 vCPUs, summing to 55 s.", "Its runs, timed or not, include those on the perfect crystal, and any on an element, but not those behind its hull of competing phases."]}}